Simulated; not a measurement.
{"material": "amorphous SiO₂/largely crystalline HfO₂ with an oxide layer of 75% Ac and 25% Ce", "family": "dipole layers between amorphous silica and largely crystalline hafnia", "design": {"dopant": "Ac", "codopant": "Ce", "share": 25}, "added_cations_1e14_per_cm2": {"Ac": 5.44, "Ce": 1.81}, "method": "Learned potentials made this structure. NEP89 quenched the two films, and PET-MAD relaxed them, and then, with every mass set to 25 u, melted the middle of the stack at 5000 K, held it at 3200 K for 4.5 ps, cooled it to 1400 K in 9 ps and then to 100 K, and relaxed it. r²SCAN at 500 eV (PAW, Γ point, dipole correction) then relaxed it for up to 12 steps, towards 0.12 eV/Å. Atoms tagged 0 stayed where the potentials put them, and those tagged 2 moved as one body. The undoped stacks' and crystalline oxides' values were calculated beforehand in the DFT code, with the same PAW files. A threshold shift is the vacuum step of a blank, which is the same stack with a layer of HfO₂, less this stack's.", "check_against_measurements": "This method missed its check: for six elements, differences between mean shifts were 0.32 V off, where 0.25 was allowed and predicting no change gives 0.44. That supports a large change's direction, and not its size. The other quantities are unchecked. No measured shift was compared for Ac. No measured shift was compared for Ce.", "limits": "There is no silicon channel, gate metal or fixed charge, and the layer was put at the interface by hand. The potentials have no explicit long-range electrostatics. PET-MAD's energies favour large dipoles more than r²SCAN's do, so it probably exaggerates differences between layers. The slab's free faces can set its gap. The melt's height is fixed by an assumed volume for each oxide, which the added thickness mostly repeats.", "note": "This is one small glass. Its step scatters from glass to glass by 0.6 to 1.2 V, depending on the layer, so only the mean of many is a prediction. A state's shares are as the DFT code divides it among the atoms, and another division would give other shares.", "zero_of_the_shifts": "The blank only adds HfO₂ to HfO₂, which should shift nothing, yet its vacuum step lies 0.26 ± 0.05 V from that of the stack with no layer, for an unknown cause. So the zero of these shifts is unsure by about that much, and those from the blank were mostly more negative than the measured ones.", "threshold_shift_of_all_cells_V": {"mean": -0.518, "standard_error": 0.067, "cells": 126, "mean_from_the_stack_with_no_layer": -0.249}, "r2SCAN": {"vacuum_step_hafnia_less_silica_eV": -0.345, "slab_gap_eV": 1.452, "highest_filled_state_shares": {"Si": 0.0, "O": 0.96, "Hf": 0.04, "Ce": 0.0, "Ac": 0.0}, "lowest_empty_state_shares": {"Si": 0.0, "O": 0.03, "Hf": 0.0, "Ce": 0.96, "Ac": 0.0}, "threshold_shift_V": -1.282, "largest_force_left_eV_per_angstrom": 0.085, "dopants": {"Ac": {"effective_coordination_number": 5.71, "oxygen_bond_angstrom": 2.522, "share_of_its_oxygens_on_Si": 0.26, "share_of_its_oxygens_on_Hf": 0.7}, "Ce": {"effective_coordination_number": 4.8, "oxygen_bond_angstrom": 2.202, "share_of_its_oxygens_on_Si": 0.38, "share_of_its_oxygens_on_Hf": 0.5}}, "Si_O_Si_bridges": 42, "oxygens_on_one_Si": 12, "O_O_bonds": 0}, "structure_from_the_learned_potentials": {"cell_angstrom": [10.5, 10.5, 30.0], "elements": "Si Si O O Si O O Si O Si Si Si O O O O Si Si O O O O Si O O O O O Si O Si O O O O O Si O Si O Si O O O O O O O O O Si O Si Si Si Si O Si O O O O O Si Si O O O O O O Si O O O O O O Hf O O O O O Hf O O Hf O Hf O O Hf O O O Hf Hf O Hf Hf O O Hf O O O O Hf Hf O Hf Hf Hf O O O O Hf O O O O O O O Hf O Hf Hf O O Hf O O O O Hf Hf Hf O Hf O O O O Ce O O Ce Ac O O O Ac Ac O O O Ac O O O Ac Ac", "tags": "100111101110010111010010101001011010100111000111111010001110000100111010112212212112222221111121121222211212222121211112221111112122212121211122111111111111111111111", "positions_angstrom": [[4.443, 4.595, 13.987], [10.06, 7.42, 6.417], [2.42, 7.739, 7.556], [3.603, 8.194, 9.916], [3.504, 1.049, 20.034], [0.593, 3.402, 9.578], [6.256, 5.63, 10.258], [6.4, 3.985, 6.964], [5.529, 10.296, 10.675], [2.39, 1.508, 12.122], [8.527, 3.768, 12.303], [7.18, 6.887, 6.111], [9.618, 8.591, 7.469], [1.549, 1.342, 13.475], [2.889, 2.609, 8.48], [0.684, 9.324, 9.909], [0.766, 3.692, 11.145], [7.538, 4.759, 9.721], [6.654, 5.325, 6.021], [0.631, 5.299, 11.332], [2.307, 5.9, 5.76], [6.117, 7.909, 5.38], [4.95, 5.184, 11.127], [0.992, 3.598, 6.954], [4.126, 4.237, 10.127], [8.722, 7.001, 5.551], [9.835, 7.589, 11.317], [6.251, 1.048, 8.528], [8.091, 9.01, 7.834], [10.439, 6.434, 17.756], [3.432, 8.661, 8.406], [2.013, 0.762, 10.742], [10.485, 9.713, 12.542], [0.709, 1.144, 8.401], [7.661, 3.626, 10.919], [4.889, 4.062, 7.533], [9.672, 6.022, 11.221], [2.571, 5.163, 8.234], [4.986, 8.916, 6.005], [1.883, 7.983, 11.927], [1.534, 0.088, 9.338], [8.076, 3.024, 13.667], [0.806, 8.001, 5.513], [0.138, 6.085, 7.178], [6.625, 2.439, 6.382], [3.942, 1.068, 12.432], [7.809, 0.934, 10.977], [4.183, 3.045, 14.441], [9.994, 3.042, 11.985], [8.894, 5.645, 9.851], [3.432, 7.889, 11.466], [2.778, 10.134, 8.398], [0.489, 8.725, 11.42], [1.266, 2.675, 8.289], [3.678, 4.028, 8.6], [6.469, 0.862, 6.903], [4.115, 6.462, 11.672], [5.012, 10.358, 12.193], [5.23, 4.45, 12.535], [7.447, 4.266, 8.163], [7.717, 10.283, 6.847], [4.834, 8.659, 7.612], [3.55, 8.438, 5.319], [6.874, 0.274, 9.863], [1.484, 5.181, 7.008], [7.299, 7.582, 7.597], [2.14, 3.117, 11.784], [7.733, 9.481, 9.328], [6.309, 6.947, 17.021], [5.354, 0.035, 5.978], [6.109, 10.465, 13.378], [2.321, 7.546, 5.941], [1.609, 8.642, 17.376], [10.212, 1.862, 20.345], [3.642, 4.393, 24.63], [6.088, 7.888, 24.678], [8.634, 8.513, 18.352], [6.407, 6.136, 22.866], [7.524, 0.888, 23.146], [5.727, 9.836, 16.205], [3.686, 6.133, 22.67], [2.112, 7.652, 20.935], [4.909, 0.821, 20.829], [8.941, 9.635, 22.669], [7.525, 4.387, 23.152], [8.895, 7.888, 24.627], [3.641, 0.889, 24.621], [2.276, 7.885, 23.148], [6.083, 0.883, 24.671], [1.354, 2.981, 20.315], [8.76, 0.454, 18.575], [6.352, 2.835, 16.282], [9.037, 9.409, 20.232], [4.752, 7.918, 20.24], [8.889, 0.89, 24.622], [8.802, 3.038, 17.9], [1.033, 7.682, 19.173], [10.189, 6.136, 24.255], [2.31, 4.583, 21.072], [2.276, 4.387, 23.152], [4.941, 9.634, 24.249], [6.406, 2.638, 22.864], [1.161, 9.636, 22.868], [8.387, 2.127, 19.723], [7.642, 0.556, 20.947], [6.086, 4.383, 24.681], [10.408, 2.55, 15.874], [8.935, 2.641, 22.67], [4.938, 6.134, 24.257], [2.273, 0.888, 23.15], [3.686, 2.644, 22.671], [8.864, 5.696, 20.492], [7.527, 7.885, 23.151], [5.381, 3.071, 20.805], [1.157, 6.135, 22.86], [9.869, 7.434, 20.369], [3.623, 2.649, 19.699], [7.471, 8.187, 21.017], [10.458, 4.339, 17.614], [8.893, 4.393, 24.627], [3.689, 9.633, 22.665], [1.156, 2.636, 22.86], [0.438, 9.586, 19.614], [3.77, 7.765, 15.554], [1.279, 2.911, 18.33], [3.216, 0.116, 18.777], [8.345, 2.897, 15.862], [2.822, 6.519, 18.666], [10.188, 9.635, 24.257], [3.541, 6.258, 20.538], [0.838, 7.884, 24.677], [0.832, 0.888, 24.679], [4.938, 2.636, 24.256], [7.564, 4.14, 21.055], [0.836, 4.384, 24.678], [10.306, 4.538, 19.784], [3.645, 7.887, 24.62], [5.887, 9.46, 20.693], [10.187, 2.636, 24.254], [8.4, 6.855, 17.204], [8.798, 4.989, 16.216], [7.605, 9.9, 17.172], [6.412, 9.634, 22.858], [8.935, 6.138, 22.669], [4.278, 8.894, 12.443], [8.794, 5.383, 12.468], [1.915, 2.949, 15.011], [5.427, 5.346, 15.006], [2.188, 1.102, 20.988], [5.092, 1.262, 15.359], [4.177, 8.587, 17.82], [8.115, 0.84, 15.721], [6.268, 9.738, 18.779], [8.166, 8.389, 15.802], [5.772, 4.688, 17.747], [8.678, 0.526, 13.073], [7.809, 5.744, 18.819], [2.924, 5.179, 14.034], [5.016, 4.887, 20.123], [0.922, 0.502, 17.729], [3.002, 1.326, 16.063], [6.391, 2.645, 19.23], [1.45, 4.733, 16.264], [1.714, 6.898, 15.395], [5.917, 7.679, 14.701]]}, "structure_after_r2SCAN": {"cell_angstrom": [10.5, 10.5, 30.0], "elements": "Si Si O O Si O O Si O Si Si Si O O O O Si Si O O O O Si O O O O O Si O Si O O O O O Si O Si O Si O O O O O O O O O Si O Si Si Si Si O Si O O O O O Si Si O O O O O O Si O O O O O O Hf O O O O O Hf O O Hf O Hf O O Hf O O O Hf Hf O Hf Hf O O Hf O O O O Hf Hf O Hf Hf Hf O O O O Hf O O O O O O O Hf O Hf Hf O O Hf O O O O Hf Hf Hf O Hf O O O O Ce O O Ce Ac O O O Ac Ac O O O Ac O O O Ac Ac", "tags": "100111101110010111010010101001011010100111000111111010001110000100111010112212212112222221111121121222211212222121211112221111112122212121211122111111111111111111111", "positions_angstrom": [[4.431, 4.705, 13.869], [10.06, 7.42, 6.417], [2.42, 7.739, 7.556], [3.581, 8.132, 9.883], [3.492, 1.15, 19.717], [0.575, 3.43, 9.536], [6.296, 5.693, 10.202], [6.4, 3.985, 6.964], [5.515, 10.309, 10.589], [2.435, 1.614, 12.056], [8.551, 3.78, 12.215], [7.18, 6.887, 6.111], [9.618, 8.591, 7.469], [1.571, 1.46, 13.38], [2.889, 2.609, 8.48], [0.71, 9.345, 9.945], [0.786, 3.763, 11.088], [7.571, 4.813, 9.682], [6.654, 5.325, 6.021], [0.644, 5.372, 11.224], [2.307, 5.9, 5.76], [6.117, 7.909, 5.38], [5.007, 5.253, 11.088], [0.992, 3.598, 6.954], [4.137, 4.333, 10.099], [8.722, 7.001, 5.551], [9.812, 7.638, 11.329], [6.251, 1.048, 8.528], [8.091, 9.01, 7.834], [10.418, 6.61, 17.429], [3.432, 8.661, 8.406], [2.057, 0.814, 10.707], [10.6, 9.672, 12.632], [0.709, 1.144, 8.401], [7.711, 3.654, 10.823], [4.889, 4.062, 7.533], [9.673, 6.073, 11.158], [2.571, 5.163, 8.234], [4.986, 8.916, 6.005], [1.881, 7.884, 11.893], [1.543, 0.104, 9.344], [8.045, 3.021, 13.53], [0.806, 8.001, 5.513], [0.138, 6.085, 7.178], [6.625, 2.439, 6.382], [4.003, 1.209, 12.353], [7.831, 0.957, 10.95], [4.117, 3.178, 14.351], [10.047, 3.114, 11.947], [8.904, 5.733, 9.774], [3.433, 7.912, 11.447], [2.778, 10.134, 8.398], [0.517, 8.723, 11.45], [1.266, 2.675, 8.289], [3.678, 4.028, 8.6], [6.469, 0.862, 6.903], [4.295, 6.585, 11.704], [4.998, 10.44, 12.094], [5.283, 4.47, 12.458], [7.447, 4.266, 8.163], [7.717, 10.283, 6.847], [4.834, 8.659, 7.612], [3.55, 8.438, 5.319], [6.901, 0.289, 9.856], [1.484, 5.181, 7.008], [7.299, 7.582, 7.597], [2.188, 3.21, 11.672], [7.732, 9.474, 9.321], [6.327, 7.176, 16.758], [5.354, 0.035, 5.978], [6.113, 10.467, 13.254], [2.321, 7.546, 5.941], [1.563, 8.798, 17.054], [10.305, 1.994, 19.911], [3.675, 4.524, 24.306], [6.121, 8.018, 24.354], [8.658, 8.67, 18.046], [6.44, 6.266, 22.542], [7.557, 1.018, 22.822], [5.752, 10.025, 15.961], [3.72, 6.263, 22.346], [2.134, 7.789, 20.628], [4.89, 0.935, 20.527], [8.974, 9.766, 22.345], [7.558, 4.517, 22.828], [8.928, 8.018, 24.303], [3.674, 1.019, 24.297], [2.309, 8.015, 22.824], [6.116, 1.014, 24.347], [1.42, 3.153, 19.927], [8.727, 0.605, 18.365], [6.303, 2.787, 16.048], [9.057, 9.576, 19.954], [4.779, 8.022, 19.954], [8.922, 1.02, 24.298], [8.771, 3.201, 17.687], [1.042, 7.839, 18.868], [10.222, 6.266, 23.931], [2.334, 4.724, 20.754], [2.309, 4.517, 22.828], [4.974, 9.764, 23.926], [6.439, 2.768, 22.54], [1.194, 9.767, 22.544], [8.409, 2.344, 19.554], [7.667, 0.728, 20.686], [6.119, 4.513, 24.358], [10.37, 2.796, 15.612], [8.968, 2.771, 22.346], [4.971, 6.264, 23.934], [2.306, 1.018, 22.826], [3.719, 2.774, 22.347], [8.891, 5.878, 20.182], [7.56, 8.016, 22.827], [5.336, 3.157, 20.518], [1.19, 6.265, 22.537], [9.904, 7.591, 20.072], [3.608, 2.755, 19.366], [7.497, 8.324, 20.702], [10.4, 4.519, 17.33], [8.926, 4.524, 24.304], [3.722, 9.764, 22.341], [1.189, 2.766, 22.536], [0.447, 9.728, 19.335], [3.762, 7.993, 15.211], [1.323, 3.148, 17.935], [3.194, 0.23, 18.462], [8.293, 3.01, 15.677], [2.821, 6.655, 18.357], [10.221, 9.765, 23.933], [3.552, 6.386, 20.213], [0.871, 8.014, 24.354], [0.865, 1.018, 24.355], [4.971, 2.766, 23.932], [7.664, 4.258, 20.732], [0.869, 4.514, 24.354], [10.347, 4.721, 19.476], [3.678, 8.017, 24.296], [5.879, 9.573, 20.411], [10.22, 2.767, 23.93], [8.403, 7.046, 16.877], [8.651, 5.105, 15.971], [7.615, 10.057, 16.96], [6.445, 9.765, 22.534], [8.968, 6.268, 22.345], [4.15, 9.056, 12.346], [8.809, 5.402, 12.391], [1.851, 3.196, 14.836], [5.405, 5.452, 14.888], [2.192, 1.235, 20.678], [4.923, 1.333, 15.166], [4.188, 8.695, 17.525], [8.326, 0.945, 15.572], [6.264, 9.888, 18.523], [8.197, 8.569, 15.456], [5.857, 4.824, 17.49], [8.697, 0.48, 13.128], [7.854, 5.935, 18.522], [2.92, 5.284, 13.815], [5.017, 4.981, 19.84], [0.803, 0.674, 17.474], [2.95, 1.452, 15.854], [6.398, 2.734, 18.988], [1.3, 4.973, 15.896], [1.639, 7.21, 15.097], [5.934, 7.823, 14.427]]}, "run_times": ["melt and quench of 2 cells with the learned potential PET-MAD, 64 runs (165 atoms): 2,107 to 7,137 s each on 4 vCPUs (AMD EPYC, Intel Xeon).", "r²SCAN relaxation, 128 runs (165 atoms): 450 to 18,720 s each on 16 vCPUs (AMD EPYC, Intel Xeon).", "HSE06 single point, 4 runs (165 atoms): 809 to 3,202 s each on 16 vCPUs (AMD EPYC, Intel Xeon)."]}